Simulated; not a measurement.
{"formula": "B13N2", "space_group": "R-3m", "property": "surface energy and work function", "of": {"face": "(2 1 -3 1)", "terminations": ["2 B, with B at 0.17 Å beneath it as cut", "2 B, with 2 B at 0.32 Å and B at 0.49 Å beneath it as cut"]}, "method": {"name": "r²SCAN on a slab", "program": "dft", "known_error": "In our r²SCAN tests on four faces of Fe and Ni, work functions were 0.25 to 1.0 eV too low, and Fe's mean surface energy matched measurement; other magnets' are untested."}, "notes": ["The slab was started in the crystal's magnetic order, and no other was tried at the face.", "The surface stress is rough: in our test on one face of a metal, it went from 0.8 to 1.9 N/m with the mesh and the thickness.", "The cut breaks 19.7 B–B (1.71 to 1.82 Å) and 6.6 B–N (1.56 to 1.57 Å) bonds per nm², for the two new faces together.", "The slab's two sides differ, so its energy and stress are their means, and any pair of numbers is in the order of the terminations.", "The slab is bare and stoichiometric. A learned potential (PET-OMat) chose its cut and starting positions, from which r²SCAN relaxed it, with its middle held. A reconstruction may have been missed, and no other thickness was tried.", "The remaining notes are on the crystal's structure and ground state.", "r²SCAN can give a metal moments that are too large, or that the real one lacks, and can choose the wrong order."], "caution": "Some of these results are doubtful; see the notes after them.", "structure": {"cell": {"a": 5.479, "c": 12.407}, "sites": [["B", "3a", 0, 0, 0], ["B", "18h", 0.1094, 0.8906, 0.3873], ["B", "18h", 0.161, 0.839, 0.1423], ["N", "6c", 0, 0, 0.1149]], "relaxed_in": "r²SCAN", "starting_structure": "a calculated one from the Materials Project", "slab": {"atoms": 90, "thickness_A": 10.6, "surface_cell": {"a": 5.18, "b": 11.89, "gamma": 98.9}}}, "values": {"mean_surface_energy_J_per_m2": null, "work_function_eV": [4.54, 4.64], "mean_tensile_surface_stress_averaged_over_directions_N_per_m": 2.5, "outer_atoms_move_out_from_slab_middle_A": [{"B": {"least": -0.32, "greatest": -0.01}}, {"B": -0.34}]}, "ground_state": {"method": "r²SCAN", "program": "dft", "energy_above_hull_meV_per_atom": 139, "magnetic_order": "antiferromagnetic"}, "notes_on_the_results": {"notes": ["Relaxed in a learned potential, the crystal would itself distort in this face's cell. That may have lowered the surface energy by up to 0.21 J/m², so it isn't given as a value. The slab's free planes may have distorted too, so its other values are less sure.", "The remaining notes are on the crystal's structure and ground state.", "In its magnetic order, a distortion strains the crystal by up to 2.0% and shifts atoms by up to 0.05 Å, which is averaged out in the structure that is given."]}, "run_times": {"this_property": ["The learned potential PET-OMat, first guess at the structure, which DFT may not use (30 atoms): 9 s on 4 vCPUs (AMD EPYC).", "The learned potential PET-OMat, screening and relaxations of candidate slabs, 3 runs: from 3.3 min (at most 96 atoms, 1 face) to 7.5 min (at most 200 atoms, 4 faces) on 16 vCPUs, summing to 17 min.", "r²SCAN relaxation in a fixed cell, with its SCF unconverged (90 atoms, 28 k-points, spin-polarised, cell with vacuum): 12 min on 16 vCPUs (AMD EPYC).", "r²SCAN relaxation in a fixed cell (90 atoms, 28 k-points, spin-polarised, cell with vacuum, 22 steps): 2.0 h on 32 vCPUs (AMD EPYC).", "r²SCAN relaxation in a fixed cell (90 atoms, 28 k-points, spin-polarised, cell with vacuum, 12 steps): 46 min on 16 vCPUs (AMD EPYC).", "r²SCAN single point, 3 runs (spin-polarised): from 2.0 min (30 atoms, 1,045 k-points) to 15 min (90 atoms, 55 k-points, cell with vacuum) on 16 vCPUs (AMD EPYC), summing to 30 min.", "r²SCAN single point with band energies (90 atoms, 55 k-points, bands at 22 k-points, spin-polarised, cell with vacuum): 17 min on 16 vCPUs (AMD EPYC).", "Together these used 97 vCPU-hours.", "These runs were for 2 cuts of its faces together."]}}